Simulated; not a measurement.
{"material": "amorphous Si₁O₁.₂₂N₀.₅₂ on monolayer MoS₂", "family": "amorphous insulators on monolayer channels", "design": {"channel": "MoS2", "host": "Si", "guest": null, "share": 0.3, "nitrogen": 0.3}, "what": "one periodic stack of amorphous Si₁O₁.₂₂N₀.₅₂ and monolayer MoS₂, with two interfaces", "formula": "Mo12H8N26O61S24Si48", "method": "A stack is periodic, with one perfect trigonal prismatic sheet of 12 formula units between the two faces of a film of the insulator. The film was melted and quenched alone by the learned potential PET-MAD, with every mass set to 25 u, and four hydrogens on each face, which extra anions balance (two H₂O in an oxide). Restraints kept it within 21 Å, the anions apart, and each hydrogen on an anion near its face. That potential, with D3's dispersion, laid the sheet on the film and set the stack's height. Then r²SCAN+rVV10 relaxed its atoms for up to about eight steps at Γ, and r²SCAN at one other k-point lined up the sheet and the film's middle by the potentials at their atoms. The insulator's edges are medians over 6 cells of the glass alone, which PET-MAD quenched and r²SCAN relaxed. They are from PBE0 with 1/ε∞ of exact exchange, in one snapshot of PET-MAD's zero-point and 300 K vibrations. The sheet is cut from the 2H crystal, as r²SCAN+rVV10 relaxes that. Its edges are the free sheet's in HSE06, each moved as spin–orbit coupling moves r²SCAN's. The code is our DFT code, but for the crystal, the spin–orbit shifts and the glass's ε∞, which are VASP's.", "check_against_measurements": {"summary": "This method failed its check, against 20 barriers for holes by photoemission on MoS₂ and WS₂ of one or more layers. A change of insulator was 1.31 eV off (root mean square), where 0.5 was allowed and predicting no change gives 1.28. The values were 1.0 eV off, and the worst, one each of TiO₂ and ZnO, 2.5 eV. Three changes of channel on silica were 0.95 eV off, against 0.57. Six conduction edges by internal photoemission were from 0.4 eV too low to 1.4 eV too high. These figures are from before hydrogen was tethered to the anions in the melt. The channel's gap, which the barrier for electrons subtracts, is unchecked, as are the density, the permittivity and the bonds.", "properties": {}}, "caveats": ["The barriers rest on the dipoles of the film's faces, which the potential and the assumed amount of hydrogen set, and the standard errors leave that out. The potential feels no long-range field, and nothing keeps a film unpolarised. So a stack's barriers are for the film's middle, between faces whose own can differ by 2 eV. An insulator that is grown on a sheet may meet it quite differently, and its screening of the sheet's gap isn't included.", "A stack has a gap if r²SCAN gives it over 0.3 eV at its one k-point. The others are averaged in, and the mean is unsound if they are the majority.", "By our own rule, a cell is partly crystallised if its cations' strongest Bragg peak is over half a perfect crystal's. Glassy ones have 0.15 to 0.4 of it, and some lie between.", "The hybrid's gaps of these glasses can miss those of real films by about 2 eV either way. Silica's is 9.9 eV against a measured 8.9 (Afanas'ev and Stesmans, 2000).", "The quick quench leaves defects in some films, such as molecules of water, or silicon with under four anions."], "against_photoemission": "This very pair wasn't compared. In the check's SiO₂ on monolayer MoS₂, the insulator's conduction edge over the channel's valence edge is 1.41 eV above one group's measured value. In the check's SiO₂ on multilayer MoS₂, the insulator's conduction edge over the channel's valence edge is 0.97 eV above one group's measured value. Nitrogen moves the valence edge, and this design may miss by another amount.", "this_stack": {"electron_barrier_ev": 3.002, "hole_barrier_ev": 1.483, "r2scan_gap_at_one_k_point_ev": 0.787}, "mean_of_all_stacks": {"electron_barrier_ev": 2.7, "hole_barrier_ev": 1.786, "percent_with_a_gap": 62.5}, "partly_crystallised": false, "strongest_bragg_peak_of_the_cations": 0.223, "closest_pair_across_without_hydrogen": {"atoms": "S–Si", "angstrom": 2.36}, "hydrogens_on_no_anion": 0, "oxygens_with_two_or_more_hydrogens": 0, "silicons_with_under_four_anions": 3, "quench_ps": 14.1, "structure_from_learned_potential": {"lattice_angstrom": [[11.0, 0.0, 0.0], [-5.5, 9.526, 0.0], [0.0, 0.0, 26.256]], "sites_fractional": [["Mo", 0.1493, 0.6826, 0.0709], ["S", 0.8167, 0.3508, 0.0105], ["S", 0.8159, 0.3484, 0.1288], ["Mo", 0.3164, 0.0163, 0.0693], ["S", 0.9825, 0.6821, 0.0113], ["S", 0.9816, 0.6877, 0.1298], ["Mo", 0.1492, 0.183, 0.069], ["S", 0.8158, 0.8486, 0.0094], ["S", 0.814, 0.8497, 0.128], ["Mo", 0.3154, 0.5149, 0.0692], ["S", 0.9832, 0.1836, 0.0097], ["S", 0.9822, 0.1818, 0.1283], ["Mo", 0.4836, 0.8492, 0.0689], ["S", 0.1489, 0.5169, 0.0106], ["S", 0.1493, 0.5146, 0.129], ["Mo", 0.4822, 0.3485, 0.0693], ["S", 0.1495, 0.0166, 0.0099], ["S", 0.1505, 0.0179, 0.1282], ["Mo", 0.649, 0.6815, 0.0689], ["S", 0.3159, 0.3487, 0.0099], ["S", 0.3156, 0.3487, 0.1283], ["Mo", 0.8161, 0.0159, 0.0685], ["S", 0.4821, 0.6816, 0.0098], ["S", 0.4829, 0.6821, 0.128], ["Mo", 0.6501, 0.1826, 0.0691], ["S", 0.3141, 0.8483, 0.011], ["S", 0.3191, 0.851, 0.1286], ["Mo", 0.8149, 0.5156, 0.0705], ["S", 0.483, 0.1821, 0.0099], ["S", 0.4838, 0.1828, 0.1284], ["Mo", 0.982, 0.851, 0.0692], ["S", 0.6496, 0.5142, 0.0108], ["S", 0.647, 0.5152, 0.1287], ["Mo", 0.9827, 0.3491, 0.0695], ["S", 0.6497, 0.0162, 0.0094], ["S", 0.6506, 0.0162, 0.1279], ["N", 0.7846, 0.5326, 0.3329], ["O", 0.3603, 0.0036, 0.3349], ["O", 0.1601, 0.932, 0.7647], ["O", 0.6489, 0.4905, 0.6249], ["Si", 0.3681, 0.8083, 0.6638], ["O", 0.3258, 0.8615, 0.7142], ["O", 0.3949, 0.2996, 0.5946], ["Si", 0.4015, 0.8058, 0.8462], ["N", 0.8956, 0.0656, 0.6202], ["O", 0.324, 0.781, 0.9023], ["Si", 0.7366, 0.4257, 0.4974], ["N", 0.5874, 0.7279, 0.3828], ["O", 0.8259, 0.02, 0.3748], ["Si", 0.908, 0.1494, 0.3341], ["O", 0.6386, 0.3989, 0.7817], ["Si", 0.7934, 0.1418, 0.6197], ["N", 0.3718, 0.7458, 0.4508], ["O", 0.2566, 0.1956, 0.7432], ["O", 0.1526, 0.5395, 0.3766], ["N", 0.7763, 0.6107, 0.8921], ["Si", 0.1157, 0.0382, 0.7383], ["N", 0.6212, 0.8862, 0.4724], ["O", 0.9389, 0.0796, 0.2847], ["Si", 0.0085, 0.764, 0.2248], ["O", 0.8058, 0.2127, 0.3266], ["Si", 0.1182, 0.6536, 0.4004], ["Si", 0.6703, 0.21, 0.303], ["O", 0.8527, 0.4091, 0.741], ["N", 0.1966, 0.7537, 0.5317], ["Si", 0.7721, 0.702, 0.8397], ["Si", 0.1981, 0.4757, 0.6685], ["Si", 0.6055, 0.1408, 0.5419], ["Si", 0.6294, 0.524, 0.7533], ["Si", 0.3164, 0.9113, 0.557], ["O", 0.0774, 0.0537, 0.4501], ["Si", 0.2027, 0.8142, 0.757], ["O", 0.6215, 0.9544, 0.7595], ["O", 0.8992, 0.6822, 0.8138], ["Si", 0.1384, 0.4149, 0.5645], ["O", 0.5929, 0.2478, 0.3549], ["Si", 0.5189, 0.7206, 0.4428], ["Si", 0.4632, 0.5597, 0.8325], ["O", 0.6995, 0.2587, 0.5005], ["O", 0.0403, 0.4359, 0.6821], ["O", 0.7534, 0.6138, 0.713], ["Si", 0.9273, 0.0245, 0.8323], ["O", 0.828, 0.0944, 0.8298], ["O", 0.2815, 0.6413, 0.6573], ["O", 0.0481, 0.6427, 0.8873], ["Si", 0.9005, 0.9334, 0.6596], ["N", 0.2485, 0.507, 0.5152], ["Si", 0.2323, 0.6476, 0.4922], ["N", 0.8841, 0.977, 0.5208], ["O", 0.2067, 0.397, 0.6167], ["O", 0.0019, 0.5021, 0.2799], ["Si", 0.9867, 0.1087, 0.5656], ["Si", 0.853, 0.494, 0.2798], ["O", 0.4773, 0.5339, 0.893], ["Si", 0.2043, 0.9587, 0.3607], ["Si", 0.9707, 0.5246, 0.7041], ["Si", 0.7289, 0.9662, 0.5207], ["Si", 0.769, 0.8509, 0.3768], ["O", 0.7771, 0.9058, 0.7005], ["N", 0.8805, 0.5322, 0.5382], ["O", 0.552, 0.9484, 0.8511], ["N", 0.7535, 0.4706, 0.4375], ["N", 0.5887, 0.6038, 0.2892], ["O", 0.5363, 0.4552, 0.3774], ["Si", 0.9739, 0.9536, 0.2908], ["O", 0.99, 0.8016, 0.4968], ["Si", 0.4827, 0.9239, 0.4635], ["O", 0.8324, 0.7743, 0.6304], ["O", 0.0598, 0.2779, 0.3493], ["Si", 0.9179, 0.4746, 0.5954], ["N", 0.8357, 0.817, 0.3227], ["Si", 0.3251, 0.4296, 0.4794], ["O", 0.7092, 0.1013, 0.6728], ["O", 0.7264, 0.3378, 0.2632], ["Si", 0.1912, 0.7904, 0.8767], ["Si", 0.1936, 0.4148, 0.3723], ["Si", 0.9493, 0.9117, 0.4735], ["O", 0.605, 0.4231, 0.5285], ["O", 0.9958, 0.905, 0.2346], ["N", 0.1455, 0.7532, 0.2384], ["O", 0.4846, 0.4462, 0.7216], ["O", 0.0437, 0.0883, 0.8783], ["O", 0.1838, 0.9224, 0.8994], ["O", 0.846, 0.4236, 0.8421], ["O", 0.0047, 0.0453, 0.7791], ["O", 0.356, 0.8895, 0.6141], ["N", 0.6229, 0.6224, 0.8031], ["O", 0.0766, 0.5125, 0.5821], ["N", 0.7, 0.0629, 0.5627], ["Si", 0.8956, 0.5806, 0.8618], ["Si", 0.233, 0.1895, 0.4407], ["O", 0.2453, 0.4241, 0.717], ["O", 0.4791, 0.5701, 0.4676], ["O", 0.3475, 0.4134, 0.8061], ["O", 0.8327, 0.8298, 0.4301], ["O", 0.0766, 0.663, 0.7359], ["N", 0.1269, 0.7944, 0.3801], ["Si", 0.2853, 0.1828, 0.5556], ["N", 0.31, 0.2701, 0.4985], ["O", 0.6687, 0.1885, 0.7987], ["Si", 0.0223, 0.675, 0.5082], ["O", 0.4159, 0.6757, 0.8271], ["N", 0.2358, 0.3475, 0.424], ["Si", 0.4509, 0.1094, 0.3819], ["O", 0.3386, 0.4975, 0.3389], ["O", 0.5269, 0.8396, 0.6688], ["N", 0.9096, 0.5628, 0.6483], ["O", 0.131, 0.1203, 0.5771], ["Si", 0.6602, 0.9507, 0.7013], ["O", 0.1141, 0.0057, 0.3252], ["N", 0.262, 0.8044, 0.8161], ["O", 0.5144, 0.0319, 0.4167], ["O", 0.0208, 0.2611, 0.5429], ["O", 0.566, 0.0637, 0.2767], ["Si", 0.6803, 0.4464, 0.3831], ["N", 0.8523, 0.631, 0.2462], ["N", 0.0576, 0.9876, 0.6807], ["O", 0.8413, 0.305, 0.607], ["O", 0.821, 0.8638, 0.8491], ["Si", 0.7546, 0.3543, 0.7907], ["O", 0.573, 0.2193, 0.5879], ["N", 0.4621, 0.9927, 0.5174], ["N", 0.3056, 0.1109, 0.4043], ["Si", 0.7622, 0.653, 0.2964], ["Si", 0.7879, 0.6188, 0.6524], ["Si", 0.6713, 0.0476, 0.8106], ["Si", 0.5062, 0.5687, 0.3471], ["N", 0.0735, 0.5992, 0.4604], ["Si", 0.5609, 0.3645, 0.586], ["Si", 0.3292, 0.3614, 0.7466], ["O", 0.2788, 0.0339, 0.5534], ["H", 0.5335, 0.5346, 0.2612], ["H", 0.4688, 0.0133, 0.2886], ["H", 0.243, 0.8166, 0.2248], ["H", 0.0782, 0.5952, 0.265], ["H", 0.1243, 0.9583, 0.8879], ["H", 0.4317, 0.5644, 0.9169], ["H", 0.1271, 0.1761, 0.8708], ["H", 0.7061, 0.5629, 0.92]]}, "structure_after_r2scan": {"lattice_angstrom": [[11.0, 0.0, 0.0], [-5.5, 9.526, 0.0], [0.0, 0.0, 26.256]], "sites_fractional": [["Mo", 0.1539, 0.7467, 0.0731], ["S", 0.8187, 0.4144, 0.0132], ["S", 0.8188, 0.4119, 0.1324], ["Mo", 0.3185, 0.0797, 0.0725], ["S", 0.985, 0.7465, 0.0144], ["S", 0.9859, 0.7482, 0.1321], ["Mo", 0.1521, 0.2469, 0.0723], ["S", 0.8192, 0.9135, 0.0129], ["S", 0.8181, 0.9145, 0.1323], ["Mo", 0.319, 0.5803, 0.0724], ["S", 0.9855, 0.2472, 0.0128], ["S", 0.9855, 0.2471, 0.1319], ["Mo", 0.4861, 0.9137, 0.0724], ["S", 0.1527, 0.5809, 0.013], ["S", 0.1532, 0.5794, 0.1321], ["Mo", 0.4852, 0.413, 0.0729], ["S", 0.1517, 0.0797, 0.0129], ["S", 0.1531, 0.0821, 0.1321], ["Mo", 0.6527, 0.7468, 0.0727], ["S", 0.3192, 0.4134, 0.0131], ["S", 0.3183, 0.4133, 0.132], ["Mo", 0.8187, 0.0803, 0.0724], ["S", 0.4864, 0.7468, 0.0129], ["S", 0.4858, 0.7469, 0.1321], ["Mo", 0.6523, 0.2466, 0.0726], ["S", 0.3189, 0.9131, 0.0132], ["S", 0.3208, 0.9143, 0.1321], ["Mo", 0.8171, 0.5785, 0.0736], ["S", 0.4855, 0.2466, 0.0131], ["S", 0.4852, 0.2459, 0.1322], ["Mo", 0.9854, 0.9156, 0.073], ["S", 0.6523, 0.5795, 0.0138], ["S", 0.6503, 0.5794, 0.1327], ["Mo", 0.986, 0.4142, 0.0724], ["S", 0.6522, 0.0804, 0.0128], ["S", 0.6525, 0.0801, 0.132], ["N", 0.7831, 0.5142, 0.3299], ["O", 0.3586, 0.9851, 0.3334], ["O", 0.1608, 0.9191, 0.7655], ["O", 0.6498, 0.4737, 0.6237], ["Si", 0.3665, 0.7939, 0.6636], ["O", 0.322, 0.8443, 0.7143], ["O", 0.3949, 0.2837, 0.5939], ["Si", 0.3984, 0.7932, 0.8472], ["N", 0.8942, 0.048, 0.6189], ["O", 0.3235, 0.7722, 0.9038], ["Si", 0.7357, 0.4087, 0.496], ["N", 0.5868, 0.7115, 0.381], ["O", 0.8245, 0.0037, 0.373], ["Si", 0.9078, 0.1332, 0.3325], ["O", 0.6473, 0.3909, 0.7851], ["Si", 0.7921, 0.1243, 0.6183], ["N", 0.3707, 0.7284, 0.4492], ["O", 0.247, 0.1817, 0.7449], ["O", 0.1504, 0.5202, 0.3757], ["N", 0.7709, 0.5871, 0.8927], ["Si", 0.1108, 0.0208, 0.7387], ["N", 0.6206, 0.8698, 0.4707], ["O", 0.9377, 0.0627, 0.2831], ["Si", 0.0052, 0.7495, 0.2217], ["O", 0.8079, 0.199, 0.3244], ["Si", 0.1159, 0.6352, 0.399], ["Si", 0.6705, 0.1928, 0.301], ["O", 0.8531, 0.3914, 0.7403], ["N", 0.1967, 0.7381, 0.5308], ["Si", 0.7716, 0.6856, 0.8413], ["Si", 0.2002, 0.463, 0.6668], ["Si", 0.6049, 0.1242, 0.5404], ["Si", 0.6314, 0.5088, 0.7542], ["Si", 0.3168, 0.8952, 0.5563], ["O", 0.0779, 0.0365, 0.4477], ["Si", 0.1995, 0.7986, 0.7576], ["O", 0.6237, 0.9425, 0.7594], ["O", 0.9029, 0.6711, 0.8163], ["Si", 0.1372, 0.398, 0.563], ["O", 0.5924, 0.2292, 0.3526], ["Si", 0.5184, 0.7039, 0.4412], ["Si", 0.4646, 0.5497, 0.8321], ["O", 0.6993, 0.2419, 0.4989], ["O", 0.0425, 0.4205, 0.682], ["O", 0.7534, 0.5963, 0.7128], ["Si", 0.9243, 0.0057, 0.8334], ["O", 0.8249, 0.0755, 0.8314], ["O", 0.2778, 0.628, 0.6542], ["O", 0.0471, 0.6314, 0.8911], ["Si", 0.8995, 0.9161, 0.6593], ["N", 0.2475, 0.4901, 0.5137], ["Si", 0.2315, 0.6313, 0.491], ["N", 0.8848, 0.9608, 0.5191], ["O", 0.2066, 0.382, 0.6153], ["O", 0.9984, 0.4826, 0.2751], ["Si", 0.9863, 0.0916, 0.5646], ["Si", 0.8503, 0.4761, 0.2762], ["O", 0.4798, 0.5234, 0.8926], ["Si", 0.2032, 0.9409, 0.3597], ["Si", 0.9713, 0.5086, 0.7036], ["Si", 0.7295, 0.9507, 0.5187], ["Si", 0.7679, 0.8343, 0.3751], ["O", 0.775, 0.8887, 0.6996], ["N", 0.8789, 0.5159, 0.537], ["O", 0.5484, 0.9368, 0.8509], ["N", 0.7519, 0.4525, 0.4358], ["N", 0.5874, 0.5876, 0.2871], ["O", 0.537, 0.4399, 0.3752], ["Si", 0.9738, 0.9376, 0.2902], ["O", 0.9899, 0.7857, 0.4953], ["Si", 0.4815, 0.9065, 0.462], ["O", 0.8307, 0.7566, 0.6299], ["O", 0.0603, 0.2596, 0.3478], ["Si", 0.9166, 0.4577, 0.5943], ["N", 0.8348, 0.7996, 0.3211], ["Si", 0.3254, 0.4132, 0.4783], ["O", 0.7065, 0.0833, 0.6711], ["O", 0.7226, 0.3186, 0.2605], ["Si", 0.189, 0.7785, 0.8783], ["Si", 0.1932, 0.3972, 0.371], ["Si", 0.9493, 0.896, 0.4718], ["O", 0.6038, 0.4049, 0.5272], ["O", 0.9979, 0.8915, 0.2341], ["N", 0.138, 0.7299, 0.2347], ["O", 0.4863, 0.4227, 0.7233], ["O", 0.0454, 0.0767, 0.8777], ["O", 0.1818, 0.9109, 0.9009], ["O", 0.8571, 0.4124, 0.8418], ["O", 0.9947, 0.0202, 0.7791], ["O", 0.3604, 0.8777, 0.6134], ["N", 0.6246, 0.6109, 0.803], ["O", 0.0743, 0.4948, 0.5802], ["N", 0.6996, 0.0464, 0.561], ["Si", 0.8971, 0.5657, 0.8632], ["Si", 0.2338, 0.173, 0.4394], ["O", 0.2564, 0.4193, 0.715], ["O", 0.4796, 0.5543, 0.4664], ["O", 0.3469, 0.4044, 0.8057], ["O", 0.8323, 0.814, 0.4284], ["O", 0.0732, 0.6472, 0.7362], ["N", 0.1243, 0.7752, 0.3774], ["Si", 0.2853, 0.1663, 0.5549], ["N", 0.3093, 0.2529, 0.4975], ["O", 0.6718, 0.1765, 0.7997], ["Si", 0.0219, 0.6593, 0.5074], ["O", 0.4166, 0.6653, 0.8282], ["N", 0.2369, 0.3312, 0.4227], ["Si", 0.4509, 0.0918, 0.38], ["O", 0.3376, 0.4803, 0.3374], ["O", 0.5234, 0.8211, 0.6704], ["N", 0.9099, 0.5461, 0.6477], ["O", 0.1308, 0.1038, 0.5762], ["Si", 0.6593, 0.9349, 0.701], ["O", 0.1135, 0.9909, 0.3251], ["N", 0.2566, 0.7874, 0.8173], ["O", 0.5146, 0.0143, 0.4148], ["O", 0.0202, 0.2438, 0.5415], ["O", 0.5673, 0.044, 0.2761], ["Si", 0.681, 0.4317, 0.3809], ["N", 0.8493, 0.6142, 0.2431], ["N", 0.0553, 0.9703, 0.681], ["O", 0.8401, 0.288, 0.6059], ["O", 0.8218, 0.8469, 0.8534], ["Si", 0.7608, 0.342, 0.7913], ["O", 0.572, 0.202, 0.5865], ["N", 0.4612, 0.9755, 0.5159], ["N", 0.3069, 0.0941, 0.403], ["Si", 0.7609, 0.6361, 0.2939], ["Si", 0.7879, 0.6019, 0.6522], ["Si", 0.6705, 0.0334, 0.811], ["Si", 0.5057, 0.5529, 0.345], ["N", 0.0733, 0.5849, 0.4594], ["Si", 0.5606, 0.3474, 0.585], ["Si", 0.3289, 0.348, 0.7468], ["O", 0.2792, 0.0178, 0.5526], ["H", 0.5318, 0.5166, 0.2596], ["H", 0.4701, 0.9925, 0.2878], ["H", 0.2391, 0.7972, 0.2261], ["H", 0.0735, 0.579, 0.2606], ["H", 0.1248, 0.9487, 0.8882], ["H", 0.4199, 0.5376, 0.9156], ["H", 0.1268, 0.1646, 0.8688], ["H", 0.6913, 0.5278, 0.9164]]}, "definitions": "The barrier for holes is the channel's valence edge less the insulator's, and that for electrons is the insulator's conduction edge less the channel's. By our own rule, the glass's valence edge passes over one filled level for every 20 anions, which in oxides usually puts it 0.2 to 0.7 eV under the highest, and with nitrogen can put it further. Its conduction edge passes over up to as many empty levels that are spread over fewer than ten atoms.", "run_times": ["r²SCAN and HSE06 on the channel in our DFT code, 2 runs (3 to 12 atoms): 8 to 30 s each on 16 vCPUs (AMD EPYC, Intel Xeon).", "melt, quench and vibrations of the glass with PET-MAD, 6 runs (118 atoms): 2,823 to 2,901 s each on 4 vCPUs (AMD EPYC).", "r²SCAN relaxation of the glass in our DFT code, 6 runs (118 atoms): 81 to 374 s each on 16 vCPUs (AMD EPYC, Intel Xeon).", "levels of the glass in our DFT code, once with HSE06 and twice with dielectric-dependent PBE0, 6 runs (118 atoms): 159 to 203 s each on 16 vCPUs (AMD EPYC).", "melt and quench of the film with PET-MAD, 16 runs (143 atoms): 2,606 to 3,207 s each on 4 vCPUs (AMD EPYC).", "relaxation of the sheet on the film with PET-MAD and D3, 16 runs (179 atoms): 239 to 822 s each on 4 vCPUs (AMD EPYC, Intel Xeon).", "r²SCAN+rVV10 relaxation of the stack in our DFT code, 16 runs (179 atoms): 53 to 170 s each on 16 vCPUs (AMD EPYC, Intel Xeon)."]}